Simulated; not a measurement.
{"formula": "ZnIn2Cl8", "space_group": "C2/m", "property": "effective masses", "method": {"name": "r²SCAN+rVV10 without spin–orbit coupling or phonons, as the bare bands' conductivity masses, averaged over each edge's carriers at 300 K", "program": "The DFT code and BoltzTraP2 26.3.1", "known_error": "We have no test on bands as narrow as its holes', whose masses depend strongly on the functional, and whose real carriers often hop as small polarons, while in our tests the electrons' masses of 12 semiconductors were 8% off HSE06's."}, "notes": ["The layers lie in the bc plane.", "A carrier's mass is the harmonic mean over directions.", "The distance to the next band is the least at one k-point, among the states within 0.1 eV of the edge.", "Coordinates of k are in the reciprocal axes of the conventional cell.", "The remaining notes are on the crystal's structure and ground state.", "The gap of a halide in r²SCAN+rVV10 is typically 25 to 35% too narrow, by our tests."], "structure": {"cell": {"a": 12.391, "b": 7.473, "c": 6.213, "beta": 108.67}, "sites": [["Zn", "2a", 0, 0, 0], ["In", "4h", 0, 0.2582, 0.5], ["Cl", "4i", 0.1247, 0, 0.7498], ["Cl", "4i", 0.3739, 0, 0.2659], ["Cl", "8j", 0.1146, 0.2315, 0.2441]], "relaxed_in": "r²SCAN+rVV10", "starting_structure": "a calculated one from the Alexandria database"}, "values": {"electron_mass_mₑ": 0.48, "electron_masses_by_direction_mₑ": {"along b": 0.42, "at 9° from c": 0.5, "at 9° from the normal to the bc plane": 0.53}, "electron_mass_within_layers_mₑ": 0.46, "electron_density_of_states_mass_mₑ": 0.47, "effective_density_of_conduction_states_at_300_K_per_cm3": 8e+18, "conduction_bottom_at": "Γ", "distance_to_the_next_conduction_band_eV": 0.84, "hole_mass_mₑ": 3.6, "hole_masses_by_direction_mₑ": {"at 23° from [101]": 1.6, "along b": 5.8, "at 15° from [10−1]": 38}, "hole_mass_within_layers_mₑ": 5.0, "hole_density_of_states_mass_mₑ": 5.7, "effective_density_of_valence_states_at_300_K_per_cm3": 3.4e+20, "valence_top_at": "zone-boundary point k = (0, 0, 0.5)", "distance_to_the_next_valence_band_eV": 0.05}, "ground_state": {"method": "r²SCAN+rVV10", "program": "dft", "energy_above_hull_meV_per_atom": 32, "magnetic_order": "none"}, "run_times": {"this_property": ["r²SCAN+rVV10 single point with band energies, 6 runs (11 atoms, 36 k-points): from 5 s (bands at 260 k-points) to 20 s (bands at 60 k-points) on 16 vCPUs, summing to 63 s.", "BoltzTraP2, band interpolation and Boltzmann transport (11 atoms, 7 bands, 611 irreducible k-points): 25 s on 4 vCPUs (Intel Xeon).", "Together these used 18 vCPU-minutes."]}}